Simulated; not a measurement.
{"material": "amorphous SiO₂/largely crystalline HfO₂ with an oxide layer of 75% Y and 25% Ta", "family": "dipole layers between amorphous silica and largely crystalline hafnia", "design": {"dopant": "Y", "codopant": "Ta", "share": 25}, "added_cations_1e14_per_cm2": {"Ta": 1.81, "Y": 5.44}, "method": "Learned potentials made this structure. NEP89 quenched the two films, and PET-MAD relaxed them, and then, with every mass set to 25 u, melted the middle of the stack at 5000 K, held it at 3200 K for 4.5 ps, cooled it to 1400 K in 9 ps and then to 100 K, and relaxed it. r²SCAN at 500 eV (PAW, Γ point, dipole correction) then relaxed it for up to 12 steps, towards 0.12 eV/Å. Atoms tagged 0 stayed where the potentials put them, and those tagged 2 moved as one body. The undoped stacks' and crystalline oxides' values were calculated beforehand in the DFT code, with the same PAW files. A threshold shift is the vacuum step of a blank, which is the same stack with a layer of HfO₂, less this stack's.", "check_against_measurements": "This method missed its check: for six elements, differences between mean shifts were 0.32 V off, where 0.25 was allowed and predicting no change gives 0.44. That supports a large change's direction, and not its size. The other quantities are unchecked. Measured with Y alone, in other stacks: −0.14 V for 0.1 nm of its oxide, and −0.22 V for 0.7 nm (Zheng et al., IEEE Transactions on Electron Devices, 2022).", "limits": "There is no silicon channel, gate metal or fixed charge, and the layer was put at the interface by hand. The potentials have no explicit long-range electrostatics. PET-MAD's energies favour large dipoles more than r²SCAN's do, so it probably exaggerates differences between layers. The slab's free faces can set its gap. The melt's height is fixed by an assumed volume for each oxide, which the added thickness mostly repeats.", "note": "This is one small glass. Its step scatters from glass to glass by 0.6 to 1.2 V, depending on the layer, so only the mean of many is a prediction. A state's shares are as the DFT code divides it among the atoms, and another division would give other shares.", "zero_of_the_shifts": "The blank only adds HfO₂ to HfO₂, which should shift nothing, yet its vacuum step lies 0.26 ± 0.05 V from that of the stack with no layer, for an unknown cause. So the zero of these shifts is unsure by about that much, and those from the blank were mostly more negative than the measured ones. This layer's mean shift is negative from the blank and positive from the stack with no layer, so the calculation doesn't show which way it moves a threshold.", "threshold_shift_of_all_cells_V": {"mean": -0.205, "standard_error": 0.072, "cells": 128, "mean_from_the_stack_with_no_layer": 0.06}, "r2SCAN": {"vacuum_step_hafnia_less_silica_eV": -0.877, "slab_gap_eV": 4.062, "highest_filled_state_shares": {"O": 0.96, "Si": 0.02, "Hf": 0.01, "Y": 0.02, "Ta": 0.0}, "lowest_empty_state_shares": {"O": 0.36, "Si": 0.0, "Hf": 0.14, "Y": 0.02, "Ta": 0.48}, "threshold_shift_V": -0.519, "largest_force_left_eV_per_angstrom": 0.068, "dopants": {"Ta": {"effective_coordination_number": 4.83, "oxygen_bond_angstrom": 1.938, "share_of_its_oxygens_on_Si": 0.18, "share_of_its_oxygens_on_Hf": 0.73}, "Y": {"effective_coordination_number": 5.41, "oxygen_bond_angstrom": 2.259, "share_of_its_oxygens_on_Si": 0.3, "share_of_its_oxygens_on_Hf": 0.63}}, "Si_O_Si_bridges": 43, "oxygens_on_one_Si": 10, "O_O_bonds": 0}, "structure_from_the_learned_potentials": {"cell_angstrom": [10.5, 10.5, 29.0], "elements": "O O Si O Si O O O O O Si Si O O O O O O O Si O O Si O O O O O Si O O O O Si O Si O Si O O Si O O O Si O O O Si O Si Si Si Si Si O O O O O O O O O Si Si Si Si O Si O Si O O O Hf O O O O O O O Hf Hf O O O O O Hf Hf O O O O O O Hf Hf O O Hf O Hf O O Hf Hf O Hf Hf O O Hf O Hf O O Hf O O O O O O Hf O Hf O O Hf O O O Hf O Hf Hf O O Hf Hf O O O O O O Y O O O O Y O O Y Y O O Y Ta Ta O Y", "tags": "1110110010000111110001001100101010111010100110110100000000110000011111112122121211122221112122111121111112211221122212222121222211221112112221121111111111111111111111", "positions_angstrom": [[2.493, 3.682, 11.677], [10.234, 4.66, 9.436], [2.36, 0.417, 9.394], [2.556, 7.418, 8.618], [1.818, 2.213, 11.944], [8.463, 1.186, 13.124], [2.048, 0.667, 7.791], [3.734, 3.728, 5.858], [1.567, 9.556, 9.754], [0.396, 8.59, 7.574], [4.088, 7.032, 8.268], [5.14, 9.681, 6.739], [4.251, 5.845, 7.18], [2.526, 9.84, 13.792], [4.893, 0.147, 12.186], [8.678, 3.722, 12.202], [0.106, 7.33, 9.77], [0.774, 5.677, 11.581], [7.866, 5.01, 7.469], [4.957, 4.532, 6.542], [5.914, 10.472, 7.94], [8.274, 10.457, 9.107], [1.022, 4.642, 8.431], [4.654, 8.32, 7.478], [6.402, 1.373, 10.348], [6.15, 9.294, 10.147], [7.579, 8.41, 7.769], [7.849, 2.363, 8.208], [9.213, 2.202, 12.165], [9.134, 9.117, 5.697], [0.316, 2.2, 12.506], [1.551, 3.405, 7.52], [7.192, 4.158, 9.869], [1.189, 8.236, 8.922], [4.666, 8.965, 14.199], [10.081, 5.956, 10.478], [3.649, 8.48, 11.669], [7.139, 3.821, 8.288], [3.485, 5.897, 11.713], [9.204, 5.132, 5.326], [2.212, 5.15, 11.071], [6.347, 9.361, 5.663], [3.873, 10.435, 6.066], [2.257, 4.997, 9.447], [5.32, 0.158, 10.578], [7.524, 7.031, 5.582], [6.238, 4.568, 12.228], [1.836, 1.51, 10.475], [2.306, 0.413, 6.208], [3.953, 0.312, 9.713], [7.704, 5.474, 5.92], [7.001, 9.549, 8.764], [0.225, 5.644, 5.713], [2.143, 3.384, 5.978], [7.676, 8.526, 6.144], [5.615, 3.677, 7.759], [6.231, 4.824, 5.514], [2.024, 1.841, 5.474], [4.816, 6.877, 9.741], [9.071, 1.831, 10.584], [0.423, 7.21, 5.257], [0.58, 5.734, 7.307], [1.295, 9.807, 5.542], [1.266, 4.502, 5.149], [0.193, 8.676, 5.982], [4.54, 7.117, 11.365], [7.597, 4.632, 11.386], [7.892, 1.458, 9.579], [8.574, 5.978, 11.076], [9.335, 10.13, 16.812], [8.337, 3.758, 15.632], [3.845, 9.535, 12.897], [9.263, 6.866, 22.017], [5.786, 2.441, 14.491], [7.514, 9.618, 23.79], [5.766, 8.33, 23.411], [2.212, 0.643, 18.422], [2.268, 4.346, 21.827], [4.007, 8.19, 19.984], [4.017, 1.936, 23.849], [7.722, 8.229, 19.689], [5.66, 5.359, 18.051], [2.738, 8.357, 17.796], [9.27, 3.087, 23.415], [0.515, 0.502, 22.316], [5.771, 4.338, 21.83], [0.519, 1.936, 23.844], [5.813, 0.261, 18.211], [7.485, 0.259, 20.173], [5.76, 8.065, 18.146], [9.264, 8.33, 23.409], [9.387, 9.234, 19.832], [4.011, 9.62, 23.785], [7.515, 7.178, 23.837], [2.593, 5.578, 17.864], [0.796, 3.008, 15.505], [3.353, 2.524, 16.515], [4.001, 5.494, 20.115], [7.515, 5.747, 22.31], [7.481, 1.444, 18.472], [9.248, 8.53, 17.193], [2.812, 1.859, 13.168], [5.816, 9.354, 19.711], [0.505, 5.478, 20.139], [2.37, 9.46, 19.67], [4.012, 7.18, 23.836], [4.015, 4.375, 23.782], [2.158, 4.335, 19.665], [0.499, 1.632, 18.767], [0.511, 9.621, 23.781], [4.014, 5.749, 22.31], [6.087, 7.437, 14.473], [7.536, 5.461, 20.082], [7.519, 1.934, 23.851], [4.016, 0.502, 22.323], [0.517, 4.377, 23.778], [4.166, 6.884, 18.406], [5.769, 9.588, 21.832], [2.266, 6.868, 22.013], [5.77, 3.084, 23.417], [2.268, 1.616, 22.028], [0.587, 8.282, 19.403], [5.765, 6.862, 22.02], [0.552, 0.194, 20.272], [2.263, 9.592, 21.827], [9.268, 4.341, 21.827], [2.268, 3.088, 23.413], [5.768, 1.613, 22.035], [4.103, 1.417, 18.062], [3.889, 3.009, 19.4], [9.266, 1.617, 22.031], [7.517, 0.499, 22.324], [0.455, 2.928, 20.217], [1.332, 3.422, 17.966], [7.51, 2.957, 19.844], [2.264, 8.332, 23.406], [6.923, 6.144, 15.742], [5.731, 4.093, 19.619], [0.514, 5.751, 22.305], [7.52, 4.374, 23.785], [9.259, 9.592, 21.83], [9.235, 4.264, 19.734], [2.401, 4.28, 16.221], [0.516, 7.181, 23.832], [4.081, 0.226, 20.1], [5.701, 7.129, 12.474], [7.276, 8.889, 14.588], [1.556, 8.001, 15.54], [3.947, 4.622, 14.942], [0.72, 7.204, 17.366], [0.589, 5.413, 16.031], [5.977, 2.74, 17.823], [9.37, 0.244, 18.423], [4.433, 7.289, 16.047], [7.512, 6.802, 17.895], [9.322, 5.356, 17.922], [3.55, 10.485, 16.336], [4.531, 3.541, 13.117], [1.947, 1.103, 15.144], [7.998, 0.501, 16.436], [9.305, 2.744, 18.03], [6.968, 0.552, 14.426], [3.229, 8.716, 15.724], [9.893, 3.949, 16.501], [0.204, 0.191, 16.219], [6.079, 4.072, 15.972]]}, "structure_after_r2SCAN": {"cell_angstrom": [10.5, 10.5, 29.0], "elements": "O O Si O Si O O O O O Si Si O O O O O O O Si O O Si O O O O O Si O O O O Si O Si O Si O O Si O O O Si O O O Si O Si Si Si Si Si O O O O O O O O O Si Si Si Si O Si O Si O O O Hf O O O O O O O Hf Hf O O O O O Hf Hf O O O O O O Hf Hf O O Hf O Hf O O Hf Hf O Hf Hf O O Hf O Hf O O Hf O O O O O O Hf O Hf O O Hf O O O Hf O Hf Hf O O Hf Hf O O O O O O Y O O O O Y O O Y Y O O Y Ta Ta O Y", "tags": "1110110010000111110001001100101010111010100110110100000000110000011111112122121211122221112122111121111112211221122212222121222211221112112221121111111111111111111111", "positions_angstrom": [[2.524, 3.684, 11.684], [10.253, 4.666, 9.453], [2.37, 0.422, 9.367], [2.556, 7.418, 8.618], [1.864, 2.194, 11.832], [8.522, 1.053, 12.878], [2.048, 0.667, 7.791], [3.734, 3.728, 5.858], [1.598, 9.557, 9.752], [0.396, 8.59, 7.574], [4.088, 7.032, 8.268], [5.14, 9.681, 6.739], [4.251, 5.845, 7.18], [2.735, 9.664, 13.643], [5.014, 0.138, 12.108], [8.796, 3.669, 12.122], [0.12, 7.339, 9.776], [0.844, 5.699, 11.58], [7.866, 5.01, 7.469], [4.957, 4.532, 6.542], [5.914, 10.472, 7.94], [8.287, 10.439, 9.091], [1.022, 4.642, 8.431], [4.654, 8.32, 7.478], [6.452, 1.39, 10.312], [6.161, 9.288, 10.127], [7.579, 8.41, 7.769], [7.849, 2.363, 8.208], [9.306, 2.143, 12.048], [9.134, 9.117, 5.697], [0.389, 2.133, 12.432], [1.551, 3.405, 7.52], [7.204, 4.178, 9.872], [1.189, 8.236, 8.922], [4.937, 8.831, 13.933], [10.135, 5.962, 10.498], [3.805, 8.447, 11.47], [7.139, 3.821, 8.288], [3.57, 5.895, 11.62], [9.204, 5.132, 5.326], [2.268, 5.148, 11.06], [6.347, 9.361, 5.663], [3.873, 10.435, 6.066], [2.273, 4.982, 9.434], [5.361, 0.178, 10.501], [7.524, 7.031, 5.582], [6.402, 4.537, 12.312], [1.83, 1.596, 10.326], [2.306, 0.413, 6.208], [3.965, 0.351, 9.701], [7.704, 5.474, 5.92], [7.001, 9.549, 8.764], [0.225, 5.644, 5.713], [2.143, 3.384, 5.978], [7.676, 8.526, 6.144], [5.615, 3.677, 7.759], [6.231, 4.824, 5.514], [2.024, 1.841, 5.474], [4.92, 6.791, 9.628], [9.186, 1.855, 10.45], [0.423, 7.21, 5.257], [0.58, 5.734, 7.307], [1.295, 9.807, 5.542], [1.266, 4.502, 5.149], [0.193, 8.676, 5.982], [4.653, 7.057, 11.219], [7.7, 4.615, 11.38], [7.95, 1.449, 9.544], [8.64, 5.974, 11.11], [9.628, 9.96, 16.407], [8.636, 3.598, 15.197], [4.032, 9.44, 12.725], [9.604, 6.729, 21.557], [5.962, 2.2, 14.229], [7.855, 9.482, 23.33], [6.108, 8.193, 22.951], [2.511, 0.517, 17.978], [2.609, 4.209, 21.367], [4.341, 8.062, 19.565], [4.359, 1.799, 23.389], [8.026, 8.095, 19.276], [5.98, 5.203, 17.633], [3.029, 8.195, 17.429], [9.611, 2.951, 22.955], [0.856, 0.365, 21.856], [6.113, 4.201, 21.37], [0.86, 1.799, 23.384], [6.158, 0.104, 17.764], [7.824, 0.124, 19.726], [6.076, 7.908, 17.705], [9.606, 8.194, 22.949], [9.702, 9.09, 19.38], [4.352, 9.484, 23.325], [7.856, 7.042, 23.377], [2.91, 5.43, 17.456], [1.093, 2.84, 15.12], [3.628, 2.378, 16.144], [4.339, 5.355, 19.683], [7.856, 5.61, 21.851], [7.804, 1.299, 18.038], [9.548, 8.373, 16.84], [2.941, 1.676, 12.902], [6.148, 9.202, 19.262], [0.84, 5.344, 19.674], [2.681, 9.322, 19.236], [4.354, 7.044, 23.377], [4.357, 4.239, 23.323], [2.487, 4.175, 19.23], [0.808, 1.492, 18.341], [0.852, 9.485, 23.321], [4.355, 5.612, 21.851], [6.338, 7.246, 14.17], [7.883, 5.328, 19.623], [7.861, 1.797, 23.392], [4.357, 0.365, 21.863], [0.858, 4.24, 23.318], [4.495, 6.721, 18.009], [6.11, 9.452, 21.372], [2.607, 6.732, 21.553], [6.111, 2.948, 22.957], [2.61, 1.48, 21.569], [0.906, 8.134, 19.007], [6.106, 6.726, 21.56], [0.872, 0.049, 19.82], [2.604, 9.455, 21.367], [9.609, 4.204, 21.367], [2.61, 2.951, 22.953], [6.11, 1.476, 21.576], [4.441, 1.259, 17.649], [4.204, 2.876, 18.978], [9.607, 1.48, 21.571], [7.858, 0.363, 21.864], [0.782, 2.781, 19.794], [1.622, 3.3, 17.55], [7.843, 2.822, 19.402], [2.606, 8.196, 22.946], [7.237, 5.973, 15.386], [6.052, 3.932, 19.185], [0.856, 5.614, 21.845], [7.861, 4.238, 23.325], [9.601, 9.455, 21.37], [9.568, 4.123, 19.288], [2.687, 4.143, 15.829], [0.857, 7.044, 23.373], [4.405, 0.098, 19.627], [5.911, 7.064, 12.178], [7.541, 8.668, 14.319], [1.843, 7.766, 15.212], [4.241, 4.454, 14.584], [0.99, 6.974, 17.016], [0.903, 5.252, 15.592], [6.279, 2.587, 17.414], [9.687, 0.112, 17.992], [4.689, 7.075, 15.678], [7.833, 6.645, 17.502], [9.664, 5.22, 17.483], [3.926, 10.305, 16.019], [4.737, 3.258, 12.863], [2.254, 0.95, 14.928], [8.299, 0.336, 16.035], [9.619, 2.602, 17.593], [7.077, 0.292, 14.16], [3.485, 8.53, 15.44], [10.192, 3.794, 16.064], [0.501, -0.002, 15.82], [6.393, 3.924, 15.56]]}, "run_times": ["melt and quench of 2 cells with the learned potential PET-MAD, 64 runs (166 atoms): 3,038 to 5,411 s each on 4 vCPUs (AMD EPYC).", "r²SCAN relaxation, 128 runs (166 atoms): 117 to 782 s each on 16 vCPUs (AMD EPYC, Intel Xeon).", "HSE06 single point, 4 runs (166 atoms): 373 to 841 s each on 16 vCPUs (AMD EPYC, Intel Xeon)."]}